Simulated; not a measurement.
{"material": "amorphous Zr₆₇B₂₂Nb₁₁", "nominal_atomic_percent": {"B": 22.0, "Nb": 11.0, "Zr": 67.0}, "how_its_cells_were_made": "The learned potential PET-MAD-S 1.6 cooled 6 melts of about 100 atoms (starting temperature 3900 to 4400 K) at 110 to 120 K/ps, with its pressure corrected to DFT's, to 45% of their starting temperature, and then to 300 K in a few ps. VASP, in r²SCAN at one k-point, without spin, then relaxed each glass's atoms and volume at 0 K. So fast a quench leaves more disorder than a real glass has, and the composition may really crystallise or unmix.", "cell": "Number 5 of 6. One cell's values scatter about the glass's.", "atoms_in_the_cell": {"B": 21, "Nb": 11, "Zr": 65}, "structure": {"method": "A learned potential's quench, relaxed in r²SCAN by VASP.", "cubic_cell_side_angstrom": 12.264, "positions_angstrom": {"B": [[8.39, 5.18, 9.29], [7.68, 10.59, 2.55], [1.82, 6.08, 1.12], [11.84, 1.26, 6.87], [0.21, 2.14, 3.48], [10.19, 4.32, 3.49], [8.34, 7.76, 3.41], [9.65, 6.29, 9.14], [11.16, 10.7, 4.09], [7.18, 8.8, 2.55], [4.22, 0.76, 2.45], [3.22, 1.72, 1.33], [7.07, 4.87, 10.35], [6.44, 11.15, 0.06], [5.82, 8.19, 1.48], [8.48, 6.08, 7.78], [7.16, 1.93, 8.57], [0.52, 12.06, 0.43], [10.02, 8.09, 0.38], [2.46, 6.55, 8.7], [7.63, 11.91, 6.03]], "Nb": [[3.82, 5.74, 2.34], [12.07, 5.96, 9.59], [3.63, 0.25, 4.66], [10.68, 2.51, 4.94], [9.7, 9.61, 2.31], [2.57, 2.35, 3.42], [0.85, 2.0, 1.22], [2.53, 11.77, 1.6], [4.62, 2.55, 5.72], [5.87, 0.62, 7.35], [2.82, 5.06, 4.72]], "Zr": [[2.66, 1.5, 7.7], [0.66, 0.09, 4.82], [11.17, 0.26, 2.27], [7.09, 0.03, 10.25], [0.23, 11.91, 8.67], [10.11, 4.35, 7.64], [3.57, 4.69, 7.26], [1.3, 7.21, 3.55], [12.06, 2.6, 9.0], [6.84, 4.26, 7.74], [10.38, 8.34, 4.6], [5.79, 4.85, 4.83], [9.79, 11.12, 9.67], [5.35, 10.52, 2.21], [5.19, 10.29, 5.88], [9.31, 5.8, 11.56], [5.27, 7.74, 3.92], [0.25, 4.49, 11.85], [7.82, 9.12, 0.13], [0.58, 4.5, 2.65], [7.54, 10.29, 8.03], [11.0, 1.08, 11.46], [2.52, 10.88, 7.11], [11.49, 5.5, 5.02], [4.93, 9.45, 11.56], [7.13, 6.01, 2.19], [10.92, 10.47, 12.16], [10.28, 3.18, 1.32], [0.47, 9.19, 5.77], [0.77, 6.25, 7.04], [0.98, 3.11, 5.9], [7.5, 7.44, 9.63], [5.07, 0.76, 0.19], [2.17, 1.32, 11.08], [5.15, 3.04, 2.39], [3.21, 7.72, 6.52], [3.1, 8.49, 1.41], [10.49, 8.28, 10.22], [5.69, 6.33, 12.08], [0.05, 7.55, 0.3], [8.18, 2.99, 3.11], [4.86, 5.99, 9.36], [5.26, 2.76, 9.88], [8.55, 5.77, 5.16], [9.12, 12.2, 4.09], [10.15, 6.4, 2.29], [4.56, 8.96, 8.72], [7.28, 3.41, 0.23], [1.13, 8.68, 8.86], [2.6, 6.87, 11.18], [10.05, 7.82, 7.37], [2.8, 9.79, 4.11], [6.54, 7.49, 6.85], [7.73, 9.64, 4.84], [9.36, 1.09, 7.83], [8.28, 0.16, 0.94], [10.4, 11.02, 6.51], [2.33, 4.13, 9.69], [4.08, 11.79, 9.61], [3.26, 3.97, 0.26], [8.71, 2.91, 10.13], [0.42, 9.9, 2.37], [7.72, 2.27, 5.74], [1.74, 10.28, 11.41], [6.33, 0.43, 3.84]]}}, "density": {"method": "The volume that VASP's r²SCAN gave after the learned potential's quench.", "known_error": "Against 31 measured amorphous metals it was 3% high on average, and its root-mean-square error in a change was 9%.", "g_per_cm3": 6.46}, "resistivity": {"method": "Calculated by the Kubo–Greenwood formula, in r²SCAN without spin, by our plane-wave PAW DFT code, at 500 eV on a shifted 3×3×3 mesh. The formula's delta function is broadened to a half-width of 0.1 eV at 1/e of its height. The conductivity is averaged over the axes. The structure is VASP's relaxed one, with no thermal motion, so the temperature enters only by the Fermi function. Spin–orbit coupling, localisation beyond the cell, and a real sample's impurities, voids and surfaces are left out.", "known_error": "It narrowly missed our bar on 93 measured amorphous metals with under 40% of Mn, Fe and Co. It was about 10% low on average, and the root-mean-square error of the logarithm was 26% (32% among films), against 53% for one constant. By a split made afterwards, the 71 that are based on transition metals give 21% against 28%, with 83% of clearly different pairs in the right order, where our bar is 85%. All ten that measure over 300 µΩ cm came out at 0.4 to 0.7 of that. Only one of the 93 held nitrogen, and none was a boride or phosphide of an early transition metal.", "cautions": ["Some of these results are doubtful; see the notes after them."], "at_300_k_microohm_cm": 172.0, "at_other_broadenings_microohm_cm": {"0.05 eV": 181.0, "0.2 eV": 161.0, "0.4 eV": 150.0}, "notes_on_the_results": {"cautions": ["In this cell, the program found no broadening at which the conductivity is level at 300 K.", "Among the checked alloys that were calculated at 100 to 200 µΩ cm, one constant did as well as this method (22%), so a small difference from another such alloy may not be real."]}}, "density_of_states": {"method": "Our sums over the same levels, in r²SCAN without spin, by our plane-wave PAW DFT code, each broadened by exp(−x²/s²) with s = 0.15 eV, and counting both spins.", "known_error": "It wasn't checked against measurements. A measured Sommerfeld coefficient is larger than the bare one, by the electrons' coupling to vibrations and spins.", "at_the_fermi_level_per_ev_and_atom": 0.85}, "run_times": ["r²SCAN ground state and Kubo–Greenwood sums in our DFT code (97 atoms): 258 s on 16 vCPUs (AMD EPYC)."]}